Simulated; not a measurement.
{"formula": "Sr2Zn2GeSi", "space_group": "P-6m2", "property": "Bader charges", "method": {"name": "r²SCAN, with Bader's analysis of the density", "program": "our DFT code", "known_error": "In our tests on over 100 crystals, our DFT code's and VASP's mean charges of an element differed by 0.01 e in the median, and by about 0.3 e at most, in perchlorates, where our DFT code's match a calculation with all the electrons."}, "notes": ["Sites are numbered by element in the order of the structure's list, and are given only where an element's atoms differ by 0.05 e or more.", "A Bader charge is not an oxidation state: in a salt it's usually smaller, and in an alloy it also counts how the atoms share the space.", "Our own script averages the atoms' charges, and gives any maximum of the density on a bond between two like atoms of a non-metal or metalloid to those atoms.", "Electrons between the atoms, as in an electride, count as an atom's unless the density has a maximum there."], "values": {"mean_charges_e": {"Sr": 1.4, "Zn": -0.17, "Ge": -1.25, "Si": -1.21}, "charges_of_unlike_sites_e": {"Zn1": -0.2, "Zn2": -0.13}, "mean_basin_volumes_Å3": {"Sr": 19.9, "Zn": 20.9, "Ge": 31.9, "Si": 31.4}}, "structure": {"cell": {"a": 4.307, "c": 9.013}, "sites": [["Sr", "2g", 0, 0, 0.249], ["Zn", "1c", "1/3", "2/3", 0], ["Zn", "1f", "2/3", "1/3", 0.5], ["Ge", "1d", "1/3", "2/3", 0.5], ["Si", "1e", "2/3", "1/3", 0]], "relaxed_in": "r²SCAN", "starting_structure": "a calculated one from the Open Quantum Materials Database"}, "ground_state": {"method": "r²SCAN", "program": "our DFT code", "energy_above_hull_meV_per_atom": 1, "magnetic_order": "none"}, "run_times": {"this_property": ["Our DFT code, r²SCAN single point with Bader charges (6 atoms, 864 k-points): 20 s on 4 vCPUs (AMD EPYC)."]}}